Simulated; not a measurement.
{"formula": "AgMn2InTe4", "space_group": "I-42m", "property": "refractive index and optical absorption", "method": {"name": "r²SCAN+rVV10 by independent particles, moved to HSE06's gap, without excitons, local fields, phonons or spin–orbit coupling", "program": "dft", "known_error": "We have no test on magnets, and in our tests on 54 other crystals with direct gaps over 1.2 eV, it missed the refractive index measured below the gap by 3% on average."}, "notes": ["In a magnet one shift for all transitions is crude, and those within an ion's own shell, which colour many such crystals, are missing.", "The onsets share the error of HSE06's gap. In our tests on eight chalcogenides of divalent manganese, HSE06 missed the measured gap by 0.3 eV on average, and was about 1 eV too narrow in the one oxide.", "The remaining notes are on the crystal's structure and ground state.", "Without a U, the gap in r²SCAN+rVV10 of a compound with moments on an open d shell can be several times too narrow.", "With spin–orbit coupling a gap in r²SCAN+rVV10 is usually too narrow, so it needn't be nearer the real one than the gap without.", "r²SCAN+rVV10 can choose the wrong magnetic order, or give one to a crystal that really has none."], "caution": "Some of these results are doubtful; see the notes after them.", "structure": {"cell": {"a": 6.384, "c": 12.572}, "sites": [["Ag", "2a", 0, 0, 0], ["Mn", "4d", 0, 0.5, 0.25], ["In", "2b", 0, 0, 0.5], ["Te", "8i", 0.2485, 0.2485, 0.1302]], "relaxed_in": "r²SCAN+rVV10", "starting_structure": "a calculated one from the Materials Project"}, "values": {"refractive_index_at_long_wavelengths": 2.76, "electronic_permittivity": 7.6, "refractive_index_at_589_nm": 3.31, "refractive_index_at_589_nm_by_polarisation": {"across c": 3.3, "along c": 3.32}, "birefringence_at_long_wavelengths": 0.011, "birefringence_at_589_nm": 0.024, "abbe_number": null, "onset_of_direct_absorption_at_1_per_μm_eV": 2.16, "onset_above_band_gap_eV": 0.04, "onset_of_direct_absorption_at_10_per_μm_eV": 2.43, "direct_absorption_at_589_nm_per_μm": 0, "efficiency_of_an_ideal_solar_cell_0.5_μm_thick_by_direct_absorption_percent": 18.9}, "ground_state": {"method": "r²SCAN+rVV10", "program": "dft", "energy_above_hull_meV_per_atom": 14, "magnetic_order": "antiferromagnetic"}, "notes_on_the_results": {"notes": ["Every transition is moved up by 0.50 eV, which makes the least direct gap 2.13 eV, as in HSE06. That is also its band gap, to within 0.02 eV.", "The transition across r²SCAN+rVV10's least direct gap, at Γ, is allowed: its Kane energy 2|p|²/m is 4.96 eV, as a mean over polarisations (5.0 across c and 4.9 along c). That is summed over the 3 transitions within about 0.03 eV of the lowest.", "The polarisations' onsets lie close together: their spread, from where one reaches 1 per μm to where all do, is 0.02 eV.", "Up to 9 eV, the mean ε₂, smoothed, has peaks of 6.4 at 2.7 eV, 10 at 3.4 eV and 8.5 at 6.5 eV.", "The mean index rises by 0.5851 from 656 to 486 nm, for an Abbe number of 4.0, which doesn't count, since the crystal absorbs at or near those wavelengths.", "Sunlight (AM1.5G) offers 12.2 mA/cm² above the band gap of 2.11 eV, of which a film 500 nm thick on a mirror, with no reflection at its front, absorbs 11.3. With only the radiative loss of a perfect absorber with that gap, a film's efficiency would be 18.9%.", "Spin–orbit coupling, which is left out, narrows the band gap by an estimated 0.16 eV, and may move the onsets by as much. The absorption at 589 nm could then be much stronger."]}, "run_times": {"this_property": ["HSE06 single point with band energies (8 atoms, 32 k-points, bands at 4 k-points, spin-polarised): 64 s on 16 vCPUs (AMD EPYC).", "r²SCAN+rVV10 single point with independent-particle optics, 2 runs (8 atoms, 147 k-points, spin-polarised): 87 s (1 k-point for the optics, 27 empty bands) and 16 min (55 empty bands) on 4 vCPUs (AMD EPYC).", "Together these used 86 vCPU-minutes."]}}